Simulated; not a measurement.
{"material": "Si₀.₂₅Ge₀.₇₁₈₇₅Sn₀.₀₃₁₂₅/Si₀.₅Ge₀.₅ on Si₀.₅Ge₀.₅(001)", "family": "junctions of silicon, germanium and tin", "design": {"substrate": "Si0.5Ge0.5", "face": "001", "first": "Si0.25Ge0.71875Sn0.03125", "second": "Si0.5Ge0.5"}, "junction": "Si₀.₂₅Ge₀.₇₁₈₇₅Sn₀.₀₃₁₂₅/Si₀.₅Ge₀.₅ on Si₀.₅Ge₀.₅(001)", "substrate": "Si0.5Ge0.5", "face": "001", "method": "VASP. Each layer is strained to the substrate's lattice and relaxed in r²SCAN+rVV10. Its band edges are HSE06's, plus the shift that spin–orbit coupling gives the valence edge in r²SCAN. A superlattice of the two, relaxed in r²SCAN, lines them up. An alloy's conduction edge is the centre of its lowest unfolded valley. Its valence edge comes from the centre of its cell's three top levels, split again by the standard three-band formula, with its parents' calculated splitting under this strain and the cell's own strength of spin–orbit coupling.", "check_against_measurements": {"summary": "Against 19 measured junctions on (001), the barrier for holes missed by 0.10 eV on average, which passed narrowly. Most were measured by only one laboratory each, 17 have pure silicon as one side, and only three differ in tin, by up to 10%. The four barriers for electrons all join silicon to alloys with at most 35% germanium, so those in germanium-rich or tin alloys are unchecked, as are junctions of germanium with its tin alloys, the (110) face and the gaps.", "properties": {"barrier for holes": {"bar": "met", "least_change_taken_as_resolved": "0.2 eV"}, "barrier for electrons": {"bar": "missed, with only four measured junctions against the six needed, though those were 0.05 eV off on average", "least_change_taken_as_resolved": "0.2 eV"}}}, "limits": "The atoms are at rest and the interfaces abrupt. Each layer is taken as coherent and uniform, whether or not it could be grown so. This method's gaps are mostly too small, by up to about 0.3 eV in cubic III–V compounds, 0.5 in cubic II–VI ones and 0.9 in ZnO, so it can close a narrow gap that is really open. Against the centre of the top levels in cells of 256 atoms, in r²SCAN without spin–orbit coupling, an alloy's valence edge was mostly within 0.04 eV, but up to 0.12 too low in alloys of very unlike anions, whose highest, partly localised level lay up to 0.18 above it. The small cell also mixes the valleys, so the conduction edge can lie 0.3 eV above the cell's lowest level, and is then uncertain by about 0.1.", "definition": "A barrier is the step in energy that a carrier meets in passing from the first layer into the second, as the mean of the superlattice's two interfaces. For electrons it is the second layer's conduction edge less the first's, and for holes the first layer's valence edge less the second's.", "barriers_eV": {"HSE06": {"electrons": -0.121, "holes": 0.322}, "HSE06 with spin–orbit coupling": {"electrons": -0.121, "holes": 0.35}}, "alignment_as_calculated": "of type II, with electrons in the second layer and holes in the first, whose edges lie 0.62 eV apart, though its smaller barrier is near enough to zero for the method's error to change the type", "first_layer": {"material": "Si0.25Ge0.71875Sn0.03125", "cell": "one special quasirandom structure of 32 atoms", "unstrained_a_by_Vegards_law_A": 5.623, "mean_strain_in_plane_percent": -1.46, "strain_along_growth_axis_percent": 0.97, "mean_tensile_stress_in_plane_GPa": -2.2, "mean_bond_lengths_A": {"Ge–Ge": 2.429, "Ge–Sn": 2.546, "Si–Ge": 2.397, "Si–Si": 2.355, "Si–Sn": 2.52}, "band_gap_eV": {"HSE06": 0.826, "HSE06 with spin–orbit coupling": 0.739}, "HSE06_valleys_above_conduction_edge_eV": {"Δ": [0.0, 0.0, 0.19], "X": [0.1, 0.12, 0.27], "L": [0.2, 0.2, 0.18, 0.21], "Γ": [0.82]}, "splitting_of_top_two_valence_bands_from_its_parents_under_this_strain_eV": 0.1, "small_cells_own_highest_level_above_the_valence_edge_eV": 0.007, "structure_before_relaxing": {"cell_A": [[7.836, 0.0, 0.0], [0.0, 7.836, 0.0], [0.0, 0.0, 11.402]], "symbols": ["Ge", "Ge", "Ge", "Ge", "Ge", "Si", "Ge", "Si", "Ge", "Ge", "Ge", "Ge", "Ge", "Ge", "Si", "Ge", "Sn", "Ge", "Ge", "Ge", "Si", "Ge", "Ge", "Ge", "Ge", "Ge", "Si", "Ge", "Si", "Ge", "Si", "Si"], "positions_A": [[0.0, 0.0, 0.713], [1.959, 0.0, 2.138], [1.959, 1.959, 3.563], [0.0, 1.959, 4.989], [0.0, 0.0, 6.414], [1.959, 0.0, 7.839], [1.959, 1.959, 9.264], [0.0, 1.959, 10.69], [0.0, 3.918, 0.713], [1.959, 3.918, 2.138], [1.959, 5.877, 3.563], [0.0, 5.877, 4.989], [0.0, 3.918, 6.414], [1.959, 3.918, 7.839], [1.959, 5.877, 9.264], [0.0, 5.877, 10.69], [3.918, 0.0, 0.713], [5.877, 0.0, 2.138], [5.877, 1.959, 3.563], [3.918, 1.959, 4.989], [3.918, 0.0, 6.414], [5.877, 0.0, 7.839], [5.877, 1.959, 9.264], [3.918, 1.959, 10.69], [3.918, 3.918, 0.713], [5.877, 3.918, 2.138], [5.877, 5.877, 3.563], [3.918, 5.877, 4.989], [3.918, 3.918, 6.414], [5.877, 3.918, 7.839], [5.877, 5.877, 9.264], [3.918, 5.877, 10.69]]}, "structure_after_relaxing": {"cell_A": [[7.836, 0.0, 0.0], [0.0, 7.836, 0.0], [0.0, 0.0, 11.355]], "symbols": ["Ge", "Ge", "Ge", "Ge", "Ge", "Si", "Ge", "Si", "Ge", "Ge", "Ge", "Ge", "Ge", "Ge", "Si", "Ge", "Sn", "Ge", "Ge", "Ge", "Si", "Ge", "Ge", "Ge", "Ge", "Ge", "Si", "Ge", "Si", "Ge", "Si", "Si"], "positions_A": [[-0.005, 0.016, 0.69], [1.879, 0.0, 2.197], [1.957, 1.98, 3.579], [0.003, 1.97, 5.01], [0.022, -0.019, 6.421], [1.985, -0.031, 7.809], [1.925, 1.945, 9.191], [0.0, 1.956, 10.636], [-0.001, 3.904, 0.674], [1.963, 3.925, 2.112], [1.948, 5.862, 3.578], [-0.025, 5.863, 4.973], [-0.003, 3.933, 6.401], [1.971, 3.947, 7.79], [1.975, 5.886, 9.187], [0.004, 5.882, 10.586], [3.925, -0.039, 0.685], [5.959, -0.028, 2.223], [5.878, 1.975, 3.585], [3.914, 1.955, 5.035], [3.897, -0.009, 6.42], [5.85, -0.027, 7.817], [5.912, 1.972, 9.214], [3.917, 2.038, 10.57], [3.918, 3.959, 0.667], [5.873, 3.951, 2.135], [5.886, 5.866, 3.583], [3.94, 5.88, 4.999], [3.922, 3.925, 6.4], [5.866, 3.943, 7.796], [5.863, 5.861, 9.209], [3.915, 5.794, 10.511]]}}, "second_layer": {"material": "Si0.5Ge0.5", "cell": "one special quasirandom structure of 32 atoms", "unstrained_a_by_Vegards_law_A": 5.541, "mean_strain_in_plane_percent": 0.0, "strain_along_growth_axis_percent": -0.26, "mean_tensile_stress_in_plane_GPa": 0.2, "mean_bond_lengths_A": {"Ge–Ge": 2.439, "Si–Ge": 2.396, "Si–Si": 2.359}, "band_gap_eV": {"HSE06": 1.027, "HSE06 with spin–orbit coupling": 0.968}, "HSE06_valleys_above_conduction_edge_eV": {"Δ": [0.06, 0.06, 0.0], "X": [0.2, 0.2, 0.13], "L": [0.46, 0.46, 0.46, 0.46], "Γ": [1.49]}, "splitting_of_top_two_valence_bands_from_its_parents_under_this_strain_eV": 0.0, "small_cells_own_highest_level_above_the_valence_edge_eV": 0.003, "structure_before_relaxing": {"cell_A": [[7.836, 0.0, 0.0], [0.0, 7.836, 0.0], [0.0, 0.0, 11.082]], "symbols": ["Ge", "Si", "Ge", "Ge", "Ge", "Ge", "Si", "Ge", "Si", "Si", "Si", "Ge", "Si", "Ge", "Ge", "Ge", "Ge", "Si", "Si", "Si", "Ge", "Ge", "Ge", "Si", "Si", "Si", "Ge", "Si", "Si", "Ge", "Si", "Si"], "positions_A": [[0.0, 0.0, 0.693], [1.959, 0.0, 2.078], [1.959, 1.959, 3.463], [0.0, 1.959, 4.848], [0.0, 0.0, 6.234], [1.959, 0.0, 7.619], [1.959, 1.959, 9.004], [0.0, 1.959, 10.389], [0.0, 3.918, 0.693], [1.959, 3.918, 2.078], [1.959, 5.877, 3.463], [0.0, 5.877, 4.848], [0.0, 3.918, 6.234], [1.959, 3.918, 7.619], [1.959, 5.877, 9.004], [0.0, 5.877, 10.389], [3.918, 0.0, 0.693], [5.877, 0.0, 2.078], [5.877, 1.959, 3.463], [3.918, 1.959, 4.848], [3.918, 0.0, 6.234], [5.877, 0.0, 7.619], [5.877, 1.959, 9.004], [3.918, 1.959, 10.389], [3.918, 3.918, 0.693], [5.877, 3.918, 2.078], [5.877, 5.877, 3.463], [3.918, 5.877, 4.848], [3.918, 3.918, 6.234], [5.877, 3.918, 7.619], [5.877, 5.877, 9.004], [3.918, 5.877, 10.389]]}, "structure_after_relaxing": {"cell_A": [[7.836, 0.0, 0.0], [0.0, 7.836, 0.0], [0.0, 0.0, 11.053]], "symbols": ["Ge", "Si", "Ge", "Ge", "Ge", "Ge", "Si", "Ge", "Si", "Si", "Si", "Ge", "Si", "Ge", "Ge", "Ge", "Ge", "Si", "Si", "Si", "Ge", "Ge", "Ge", "Si", "Si", "Si", "Ge", "Si", "Si", "Ge", "Si", "Si"], "positions_A": [[0.0, -0.0, 0.748], [1.976, -0.028, 2.099], [1.989, 1.974, 3.428], [-0.031, 1.99, 4.814], [-0.0, 0.0, 6.221], [1.977, 0.031, 7.628], [1.989, 1.977, 9.006], [0.031, 1.989, 10.385], [0.0, 3.918, 0.743], [1.973, 3.946, 2.046], [1.99, 5.862, 3.428], [0.031, 5.846, 4.814], [-0.0, 3.918, 6.218], [1.974, 3.888, 7.569], [1.989, 5.86, 9.006], [-0.031, 5.847, 10.385], [3.918, 0.0, 0.689], [5.86, 0.028, 2.099], [5.847, 1.974, 3.428], [3.946, 1.989, 4.813], [3.918, -0.0, 6.162], [5.859, -0.031, 7.628], [5.848, 1.976, 9.006], [3.89, 1.989, 10.383], [3.918, 3.918, 0.689], [5.863, 3.89, 2.046], [5.847, 5.862, 3.428], [3.89, 5.847, 4.813], [3.918, 3.918, 6.164], [5.862, 3.948, 7.569], [5.847, 5.859, 9.006], [3.946, 5.847, 10.383]]}}, "superlattice_before_relaxing": {"cell_A": [[7.836, 0.0, 0.0], [0.0, 7.836, 0.0], [0.0, 0.0, 33.612]], "symbols": ["Ge", "Ge", "Ge", "Ge", "Ge", "Si", "Ge", "Si", "Ge", "Ge", "Ge", "Ge", "Ge", "Ge", "Si", "Ge", "Sn", "Ge", "Ge", "Ge", "Si", "Ge", "Ge", "Ge", "Ge", "Ge", "Si", "Ge", "Si", "Ge", "Si", "Si", "Ge", "Ge", "Ge", "Ge", "Ge", "Ge", "Ge", "Ge", "Sn", "Ge", "Ge", "Ge", "Ge", "Ge", "Si", "Ge", "Ge", "Si", "Ge", "Ge", "Ge", "Ge", "Si", "Ge", "Si", "Si", "Si", "Ge", "Si", "Ge", "Ge", "Ge", "Ge", "Si", "Si", "Si", "Ge", "Ge", "Ge", "Si", "Si", "Si", "Ge", "Si", "Si", "Ge", "Si", "Si", "Ge", "Si", "Ge", "Ge", "Si", "Si", "Si", "Ge", "Ge", "Si", "Si", "Si", "Si", "Si", "Ge", "Si"], "positions_A": [[7.831, 0.016, 0.69], [1.879, 0.0, 2.197], [1.957, 1.98, 3.579], [0.003, 1.97, 5.01], [0.022, 7.817, 6.421], [1.985, 7.805, 7.809], [1.925, 1.945, 9.191], [0.0, 1.956, 10.636], [7.836, 3.904, 0.674], [1.963, 3.925, 2.112], [1.948, 5.862, 3.578], [7.811, 5.863, 4.973], [7.833, 3.933, 6.401], [1.971, 3.947, 7.79], [1.975, 5.886, 9.187], [0.004, 5.882, 10.586], [3.925, 7.797, 0.685], [5.959, 7.808, 2.223], [5.878, 1.975, 3.585], [3.914, 1.955, 5.035], [3.897, 7.827, 6.42], [5.85, 7.809, 7.817], [5.912, 1.972, 9.214], [3.917, 2.038, 10.57], [3.918, 3.959, 0.667], [5.873, 3.951, 2.135], [5.886, 5.866, 3.583], [3.94, 5.88, 4.999], [3.922, 3.925, 6.4], [5.866, 3.943, 7.796], [5.863, 5.861, 9.209], [3.915, 5.794, 10.511], [7.831, 0.016, 12.046], [1.879, 0.0, 13.552], [1.957, 1.98, 14.935], [0.003, 1.97, 16.365], [7.836, 3.904, 12.029], [1.963, 3.925, 13.467], [1.948, 5.862, 14.933], [7.811, 5.863, 16.328], [3.925, 7.797, 12.04], [5.959, 7.808, 13.578], [5.878, 1.975, 14.941], [3.914, 1.955, 16.39], [3.918, 3.959, 12.022], [5.873, 3.951, 13.49], [5.886, 5.866, 14.938], [3.94, 5.88, 16.354], [0.0, 7.836, 17.781], [1.976, 7.808, 19.132], [1.989, 1.974, 20.461], [7.806, 1.99, 21.847], [7.836, 0.0, 23.254], [1.977, 0.031, 24.661], [1.989, 1.977, 26.039], [0.031, 1.989, 27.418], [0.0, 3.918, 17.776], [1.973, 3.946, 19.079], [1.99, 5.862, 20.461], [0.031, 5.846, 21.847], [0.0, 3.918, 23.251], [1.974, 3.888, 24.602], [1.989, 5.86, 26.039], [7.805, 5.847, 27.418], [3.918, 0.0, 17.722], [5.86, 0.028, 19.132], [5.847, 1.974, 20.461], [3.946, 1.989, 21.846], [3.918, 0.0, 23.195], [5.859, 7.806, 24.661], [5.848, 1.976, 26.039], [3.89, 1.989, 27.416], [3.918, 3.918, 17.722], [5.863, 3.89, 19.079], [5.847, 5.862, 20.461], [3.89, 5.847, 21.846], [3.918, 3.918, 23.197], [5.862, 3.948, 24.602], [5.847, 5.859, 26.039], [3.946, 5.847, 27.416], [0.0, 7.836, 28.834], [1.976, 7.808, 30.185], [1.989, 1.974, 31.513], [7.806, 1.99, 32.9], [0.0, 3.918, 28.828], [1.973, 3.946, 30.132], [1.99, 5.862, 31.514], [0.031, 5.846, 32.9], [3.918, 0.0, 28.775], [5.86, 0.028, 30.185], [5.847, 1.974, 31.514], [3.946, 1.989, 32.899], [3.918, 3.918, 28.775], [5.863, 3.89, 30.132], [5.847, 5.862, 31.513], [3.89, 5.847, 32.899]]}, "superlattice_after_relaxing": {"cell_A": [[7.836, 0.0, 0.0], [0.0, 7.836, 0.0], [0.0, 0.0, 33.612]], "symbols": ["Ge", "Ge", "Ge", "Ge", "Ge", "Si", "Ge", "Si", "Ge", "Ge", "Ge", "Ge", "Ge", "Ge", "Si", "Ge", "Sn", "Ge", "Ge", "Ge", "Si", "Ge", "Ge", "Ge", "Ge", "Ge", "Si", "Ge", "Si", "Ge", "Si", "Si", "Ge", "Ge", "Ge", "Ge", "Ge", "Ge", "Ge", "Ge", "Sn", "Ge", "Ge", "Ge", "Ge", "Ge", "Si", "Ge", "Ge", "Si", "Ge", "Ge", "Ge", "Ge", "Si", "Ge", "Si", "Si", "Si", "Ge", "Si", "Ge", "Ge", "Ge", "Ge", "Si", "Si", "Si", "Ge", "Ge", "Ge", "Si", "Si", "Si", "Ge", "Si", "Si", "Ge", "Si", "Si", "Ge", "Si", "Ge", "Ge", "Si", "Si", "Si", "Ge", "Ge", "Si", "Si", "Si", "Si", "Si", "Ge", "Si"], "positions_A": [[7.827, -0.004, 0.74], [1.896, 0.011, 2.212], [1.959, 1.976, 3.612], [0.001, 1.967, 5.032], [0.023, 7.812, 6.434], [1.985, 7.805, 7.823], [1.928, 1.942, 9.202], [0.002, 1.953, 10.637], [7.826, 3.921, 0.746], [1.977, 3.909, 2.136], [1.966, 5.862, 3.584], [7.816, 5.864, 4.973], [7.833, 3.937, 6.414], [1.972, 3.948, 7.807], [1.979, 5.89, 9.198], [0.005, 5.887, 10.584], [3.925, 7.835, 0.662], [5.937, 7.803, 2.242], [5.874, 1.966, 3.612], [3.915, 1.952, 5.063], [3.895, 7.827, 6.443], [5.85, 7.807, 7.829], [5.91, 1.97, 9.225], [3.917, 2.032, 10.588], [3.928, 3.92, 0.677], [5.858, 3.949, 2.179], [5.869, 5.869, 3.61], [3.937, 5.88, 5.03], [3.921, 3.923, 6.421], [5.865, 3.946, 7.812], [5.86, 5.865, 9.221], [3.915, 5.803, 10.524], [7.832, 0.016, 12.047], [1.863, -0.005, 13.572], [1.941, 1.993, 14.926], [0.005, 2.015, 16.384], [7.839, 3.907, 12.011], [1.952, 3.933, 13.458], [1.925, 5.85, 14.951], [7.799, 5.822, 16.382], [3.926, 7.794, 12.074], [5.978, 7.808, 13.597], [5.896, 1.995, 14.932], [3.914, 1.988, 16.339], [3.916, 3.964, 12.025], [5.886, 3.953, 13.468], [5.911, 5.848, 14.932], [3.954, 5.849, 16.308], [-0.007, 7.836, 17.765], [1.968, 7.809, 19.122], [1.989, 1.971, 20.455], [7.806, 1.99, 21.843], [7.837, 0.001, 23.25], [1.982, 0.031, 24.65], [1.995, 1.974, 26.027], [0.032, 1.981, 27.391], [-0.005, 3.919, 17.805], [1.978, 3.947, 19.082], [1.988, 5.865, 20.456], [0.034, 5.847, 21.848], [0.001, 3.917, 23.246], [1.976, 3.886, 24.593], [1.993, 5.862, 26.026], [7.805, 5.855, 27.392], [3.925, -0.007, 17.74], [5.867, 0.024, 19.135], [5.846, 1.972, 20.459], [3.945, 1.986, 21.838], [3.917, 0.0, 23.184], [5.854, 7.805, 24.649], [5.842, 1.973, 26.027], [3.889, 1.99, 27.41], [3.924, 3.926, 17.733], [5.859, 3.895, 19.094], [5.85, 5.865, 20.468], [3.888, 5.85, 21.838], [3.917, 3.918, 23.185], [5.859, 3.949, 24.592], [5.841, 5.862, 26.027], [3.945, 5.846, 27.41], [0.001, 7.837, 28.819], [1.974, 7.808, 30.176], [1.967, 1.987, 31.491], [7.801, 1.966, 32.914], [0.001, 3.917, 28.776], [1.946, 3.946, 30.098], [1.968, 5.848, 31.491], [0.022, 5.869, 32.907], [3.916, 0.0, 28.766], [5.862, 0.03, 30.169], [5.868, 1.987, 31.484], [3.95, 2.059, 32.819], [3.916, 3.918, 28.771], [5.89, 3.888, 30.092], [5.868, 5.85, 31.476], [3.896, 5.778, 32.815]]}, "run_times": ["r²SCAN+rVV10 relaxation of a strained layer in VASP, 2 runs (32 atoms): 937 to 1,666 s each on 16 vCPUs (AMD EPYC, Intel Xeon).", "r²SCAN and HSE06 levels of a strained layer in VASP, 2 runs (32 atoms): 923 to 2,350 s each on 16 vCPUs (AMD EPYC, Intel Xeon).", "r²SCAN levels of a strained layer, without and with spin–orbit coupling, in VASP, 2 runs (32 atoms): 814 to 954 s each on 16 vCPUs (AMD EPYC, Intel Xeon).", "r²SCAN relaxation of the superlattice in VASP (96 atoms): 1,455 s on 60 vCPUs (Intel Xeon)."]}